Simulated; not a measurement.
{"formula": "Sr2AgIrO6", "space_group": "P-1", "property": "relaxed structure and formation energy", "method": {"name": "r²SCAN", "program": "dft", "known_error": "On oxides and halides in our tests, it missed measured formation enthalpies by 0.07 eV per atom and volumes by 1% on average. Its competing phases and elements may have used any of our builds. Put on one zero, their energies agreed within 0.13 meV per atom in nine of ten, but about one magnetic run in fifty ended in another state."}, "notes": ["The values with spin–orbit coupling rest on a further run, with no atom moved and the spins started along c. All the others leave it out.", "The hull is built from a list of measured and predicted phases of these elements, in the same method. Most of those were relaxed by a learned potential and then loosely by DFT, which in a few left the potential's cell as it was.", "In our tests the cohesive energies of 22 transition metals missed by 0.4 eV per atom on average, and a compound carries its elements' errors in proportion.", "A label such as Sr1 counts that element's sites, in the structure's order.", "The formation energy is relative to fcc Ag, fcc Sr (ferromagnetic in r²SCAN, unlike the real metal; the moments lower that metal by about 8 meV per Sr atom), fcc Ir and O₂ molecules.", "Our list of phases has no other structure of this formula, so none was compared.", "Its gap is called direct or indirect in the zone of the magnetic cell, which is twice as large as the crystal's primitive cell and folds its bands.", "The magnetic orders were compared without spin–orbit coupling, which is strong on Ir, and can change which is lowest.", "r²SCAN can choose the wrong magnetic order, or give one to a crystal that really has none."], "caution": "Some of these results are doubtful; see the notes after them.", "structure": {"cell": {"a": 5.815, "b": 6.119, "c": 7.799, "alpha": 86.46, "beta": 87.59, "gamma": 82.81}, "sites": [["Ag", "2i", 0.2419, 0.2532, 0.2514], ["Sr", "2i", 0.2573, 0.7398, 0.4898], ["Sr", "2i", 0.2634, 0.7755, 0.0044], ["Ir", "2i", 0.2397, 0.2516, 0.7514], ["O", "2i", 0.0615, 0.5789, 0.2557], ["O", "2i", 0.0896, 0.0024, 0.6998], ["O", "2i", 0.1742, 0.187, 0.9926], ["O", "2i", 0.3077, 0.3206, 0.5107], ["O", "2i", 0.3982, 0.4931, 0.7992], ["O", "2i", 0.4655, 0.94, 0.2383]], "relaxed_in": "r²SCAN", "before_relaxation": {"source": "a calculated one from the Alexandria database", "space_group": "R3", "cell": {"a": 5.951, "c": 13.953}, "sites": [["Ag", "3a", 0, 0, 0], ["Sr", "3a", 0, 0, 0.2504], ["Sr", "3a", 0, 0, 0.7491], ["Ir", "3a", 0, 0, 0.4864], ["O", "9b", 0.0292, 0.4333, 0.225], ["O", "9b", 0.1003, 0.7154, 0.0665]]}}, "values": {"formation_energy_eV_per_atom": -1.668, "energy_above_hull_meV_per_atom": 28, "cohesive_energy_eV_per_atom": 4.73, "band_gap_eV": 0.38, "gap_is_direct": false, "least_direct_gap_eV": 0.5, "density_g_per_cm3": 6.91, "volume_Å3_per_atom": 13.73, "magnetic_order": "antiferromagnetic", "kind_of_order_is_decided_in_this_method": false, "net_moment_μB_per_formula_unit": 0.0, "formation_energy_with_spin_orbit_eV_per_atom": -1.676, "band_gap_with_spin_orbit_eV": 0.33, "dimensions_of_bonding": 3, "is_polar": false, "nearest_neighbours_Å": {"Ir–O": 1.9, "Ag–O": 2.13, "Sr–O": 2.45}, "neighbours": {"Ag": "6 O (4 at 2.13 to 2.18 and 2 at 2.63 to 2.76 Å) [AgO₆ octahedron, uneven bonds, angles 78 to 104°]", "Sr1": "7 O at 2.45 to 2.86 Å [1 more O at 3.23 Å]", "Sr2": "8 O at 2.46 to 3.02 Å [2 more O at 3.27 to 3.31 Å]", "Ir": "6 O at 1.90 to 1.95 Å [IrO₆ octahedron, angles 87 to 95°]", "O1, O3 and O4": "1 Ir at 1.92 to 1.93 Å, 1 Ag at 2.13 to 2.15 Å (Ir–O–Ag 144 to 146°) and 2 Sr at 2.50 to 2.56 Å", "O2 and O5": "1 Ir at 1.90 to 1.92 Å, 3 Sr (1 at 2.45 to 2.46 and 2 at 2.81 to 2.86 Å) and 1 Ag at 2.63 to 2.76 Å", "O6": "1 Ir at 1.95 Å, 1 Ag at 2.18 Å (Ir–O–Ag 155°) and 3 Sr (1 at 2.53, 1 at 2.59 and 1 at 3.02 Å)"}, "shortest_distances_of_other_pairs_Å": {"Sr–Ir": 3.41, "Ag–Sr": 3.42, "Sr–Sr": 3.78, "Ag–Ir": 3.86}, "lowest_mixture_of_other_formulas": [{"formula": "Sr7Ir4O19", "space_group": "C2/m", "share_of_atoms": 0.7, "formation_energy_eV_per_atom": -1.987, "structure_is_by_analogy": true}, {"formula": "SrAg2O4", "space_group": "I4_1/a", "share_of_atoms": 0.21, "formation_energy_eV_per_atom": -1.11, "structure_is_by_analogy": true}, {"formula": "Ag3O", "space_group": "P-31m", "share_of_atoms": 0.053, "formation_energy_eV_per_atom": -0.128, "structure_is_from": "the Materials Project"}, {"formula": "Sr2Ir2O7", "space_group": "Imma", "share_of_atoms": 0.037, "formation_energy_eV_per_atom": -1.775, "structure_is_by_analogy": true}], "energy_above_that_mixture_meV_per_atom": 28}, "notes_on_the_results": {"notes": ["DFT reaches this structure both by itself and after a learned potential has taken the relaxation's first steps. No distortion of lower symmetry was looked for, except any that an order of spins or orbitals brings, so the crystal may be unstable against one.", "The crystal's relaxation began in space group R3 with 10 atoms in the primitive cell, and didn't keep that symmetry.", "Through its 6 O, Ag shares edges with 7 Sr, and corners with 1 Sr and 6 Ir. Through its 7 O, Sr1 shares edges with 3 Ag, 4 Sr and 3 Ir, and corners with 1 Ag, 3 Sr and 1 Ir. Through its 8 O, Sr2 shares a face with 1 Ir, edges with 4 Ag, 5 Sr and 2 Ir, and corners with 3 Sr and 1 Ir. Through its 6 O, Ir shares a face with 1 Sr, edges with 5 Sr, and corners with 6 Ag and 2 Sr.", "The magnetic order is undecided, since the states that were compared may fill their orbitals differently.", "Against the structure on which the magnetic orders were first compared, the lowest one's relaxation strains the crystal by up to 9.5% and shifts atoms by up to 0.47 Å.", "Without a U, the gap in r²SCAN of a compound with moments on an open d shell can be several times too narrow."]}, "run_times": {"relaxation_and_ground_state": ["The learned potential PET-MAD, first guess at the structure, which DFT may not use (10 atoms): 14 s on 4 vCPUs (AMD EPYC).", "r²SCAN single point, 10 runs (10 atoms): from 15 s (6×6×6 k-mesh, light settings) to 25 s (256 k-points, spin-polarised, light settings) on 4 vCPUs (AMD EPYC), summing to 3.2 min.", "r²SCAN single point, 25 runs (spin-polarised): from 9 s (20 atoms, 108 k-points, light settings) to 2.7 min (40 atoms, 216 k-points) on 16 vCPUs (AMD EPYC), summing to 15 min.", "r²SCAN relaxation, 16 runs (spin-polarised): from 17 s (10 atoms, 5×5×5 k-mesh, 6 steps) to 12 min (40 atoms, 80 k-points, 17 steps) on 16 vCPUs (AMD EPYC), summing to 34 min.", "r²SCAN single point (10 atoms, 4×4×4 k-mesh, spin-polarised): 16 s on 4 vCPUs (AMD EPYC).", "r²SCAN single point (10 atoms, 9×9×9 k-mesh, spin-polarised): 14 s on 16 vCPUs (AMD EPYC).", "r²SCAN relaxation (10 atoms, 7×7×7 k-mesh, spin-polarised, 6 steps): 16 s on 16 vCPUs (AMD EPYC).", "r²SCAN single point with band energies, 4 runs (40 atoms, spin-polarised): from 34 s (24 k-points, bands at 13 k-points) to 3.1 min (216 k-points, bands at 140 k-points) on 16 vCPUs (AMD EPYC), summing to 7.8 min.", "r²SCAN+SOC single point with band energies (40 atoms, 24 k-points, bands at 13 k-points): 7.7 min on 16 vCPUs (AMD EPYC).", "Together these used 18 vCPU-hours."]}}